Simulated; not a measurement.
{"formula": "TlAlF4", "space_group": "I4/mcm", "property": "relaxed structure and formation energy", "method": {"name": "r²SCAN", "program": "our DFT code", "known_error": "On oxides and halides in our tests, it missed measured formation enthalpies by 0.07 eV per atom and volumes by 1% on average. Its competing phases and elements may have used any of our builds. Put on one zero, their energies agreed within 0.13 meV per atom in nine of ten, but about one magnetic run in fifty ended in another state."}, "notes": ["A learned potential took the relaxation's first steps, and DFT finished it. No distortion of lower symmetry was looked for, except any that an order of spins or orbitals brings, so the crystal may be unstable against one.", "The values with spin–orbit coupling rest on a further run, with no atom moved. All the others leave it out. In our tests on six compounds, our DFT code and VASP differed by 0.01 eV per atom on average in the coupling's effect on the formation energy.", "The hull is built from a list of measured and predicted phases of these elements, in the same method. Most of those were relaxed by a learned potential and then loosely by DFT, which in a few left the potential's cell as it was.", "Without spin–orbit coupling, which lowers free atoms of Tl, Pb, Bi and Po, the cohesive energy is too high.", "A label such as F1 counts that element's sites, in the structure's order.", "The formation energy is relative to hcp Tl, fcc Al and F₂ molecules.", "Without spin–orbit coupling, the gap in r²SCAN of a halide of Tl or Pb is typically about 10% too narrow.", "With spin–orbit coupling a gap in r²SCAN is usually too narrow, so it needn't be nearer the real one than the gap without."], "caution": "Some of these results are doubtful; see the notes after them.", "values": {"formation_energy_eV_per_atom": -3.259, "energy_above_hull_meV_per_atom": 0, "cohesive_energy_eV_per_atom": 4.79, "band_gap_eV": 4.71, "gap_is_direct": true, "least_direct_gap_eV": 4.71, "density_g_per_cm3": 6.19, "volume_Å3_per_atom": 13.74, "magnetic_order": "none", "formation_energy_with_spin_orbit_eV_per_atom": -3.226, "band_gap_with_spin_orbit_eV": 4.45, "least_direct_gap_with_spin_orbit_eV": 4.45, "dimensions_of_bonding": 3, "is_polar": false, "nearest_neighbours_Å": {"Al–F": 1.77, "Tl–F": 2.91}, "neighbours": {"Tl": "8 F at 2.91 Å [distorted TlF₈ cube]", "Al": "6 F (2 at 1.77 and 4 at 1.83 Å) [AlF₆ octahedron]", "F1": "1 Al at 1.77 Å and 4 Tl at 2.91 Å", "F2": "2 Al at 1.83 Å (160° apart)"}, "shortest_distances_of_other_pairs_Å": {"Tl–Tl": 3.6, "Al–Al": 3.6}, "lowest_mixture_of_other_formulas": [{"formula": "Tl3AlF6", "space_group": "Pnma", "share_of_atoms": 0.556, "formation_energy_eV_per_atom": -2.735, "structure_is_by_analogy": true}, {"formula": "AlF3", "space_group": "R-3c", "share_of_atoms": 0.444, "formation_energy_eV_per_atom": -3.87, "structure_is_from": "the Materials Project"}], "energy_above_that_mixture_meV_per_atom": -20}, "measured": ["Measured on TlAlF4 (tetragonal, P4/mmm): density 6.09 g/cm³.", "Measured: volume 14.11 Å³/atom (diffraction)."], "structure": {"cell": {"a": 5.094, "c": 12.707}, "sites": [["Tl", "4b", 0, 0.5, 0.25], ["Al", "4c", 0, 0, 0], ["F", "8f", 0, 0, 0.1394], ["F", "8h", 0.2052, 0.7052, 0]], "relaxed_in": "r²SCAN", "before_relaxation": {"source": "a calculated one from the Materials Project", "space_group": "I4/mcm", "cell": {"a": 5.077, "c": 12.702}, "sites": [["Tl", "4b", 0, 0.5, 0.25], ["Al", "4c", 0, 0, 0], ["F", "8f", 0, 0, 0.1397], ["F", "8h", 0.2042, 0.7042, 0]]}}, "notes_on_the_results": {"notes": ["Through its 8 F, Tl shares faces with 4 Tl, edges with 4 Tl, and corners with 8 Al. Through its 6 F, Al shares corners with 8 Tl and 4 Al (Al–F–Al 160°).", "Another structure of this formula, one from the Materials Project in space group C2/c, lies 3 meV per atom below the crystal, which counts as a tie, and has nearly the same volume.", "The relaxed crystal is itself among the listed phases, one from the Materials Project, and the Materials Project or the COD lists a sample in its space group.", "No moments survive from a start with parallel spins.", "The band gap is direct, at the zone-boundary point k = (0.5, 0.5, 0). Here k is in the reciprocal axes of the conventional cell."]}, "run_times": {"relaxation_and_ground_state": ["The learned potential PET-MAD, first guess at the structure, which DFT may not use (12 atoms): 13 s on 4 vCPUs (AMD EPYC).", "Our DFT code, r²SCAN single point, 2 runs (12 atoms): 6 s (32 k-points) and 8 s (75 k-points, spin-polarised) on 4 vCPUs (AMD EPYC).", "Our DFT code, r²SCAN relaxation (12 atoms, 75 k-points, 6 steps): 11 s on 4 vCPUs (AMD EPYC).", "Our DFT code, r²SCAN relaxation (12 atoms, 243 k-points, 2 steps): 5 s on 16 vCPUs (AMD EPYC).", "Our DFT code, r²SCAN single point with band energies, 2 runs (12 atoms, 75 k-points): 8 s (bands at 11 k-points) and 10 s (bands at 60 k-points) on 4 vCPUs (AMD EPYC).", "Our DFT code, r²SCAN+SOC single point with band energies (12 atoms, 32 k-points, bands at 7 k-points): 10 s on 4 vCPUs (AMD EPYC).", "Our DFT code, r²SCAN+SOC single point with band energies (12 atoms, 32 k-points, with a search for the band edges over many further k-points): 8 s on 16 vCPUs (AMD EPYC).", "Together these used 7.9 vCPU-minutes."]}}